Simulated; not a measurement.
{"material": "amorphous SiO₂/largely crystalline HfO₂ with an oxide layer of 75% P and 25% La", "family": "dipole layers between amorphous silica and largely crystalline hafnia", "design": {"dopant": "La", "codopant": "P", "share": 75}, "added_cations_1e14_per_cm2": {"La": 1.81, "P": 5.44}, "method": "Learned potentials made this structure. NEP89 quenched the two films, and PET-MAD relaxed them, and then, with every mass set to 25 u, melted the middle of the stack at 5000 K, held it at 3200 K for 4.5 ps, cooled it to 1400 K in 9 ps and then to 100 K, and relaxed it. r²SCAN at 500 eV (PAW, Γ point, dipole correction) then relaxed it for up to 12 steps, towards 0.12 eV/Å. Atoms tagged 0 stayed where the potentials put them, and those tagged 2 moved as one body. The undoped stacks' and crystalline oxides' values were calculated beforehand in the DFT code, with the same PAW files. A threshold shift is the vacuum step of a blank, which is the same stack with a layer of HfO₂, less this stack's. In trials with P alone, no chain of bonds joined the silica to the hafnia in 3 of 16 cells. The shift of such a cell is that of two separate faces with the oxide between them, and not of a bonded gate stack.", "check_against_measurements": "This method missed its check: for six elements, differences between mean shifts were 0.32 V off, where 0.25 was allowed and predicting no change gives 0.44. That supports a large change's direction, and not its size. The other quantities are unchecked. No measured shift was compared for P.", "limits": "There is no silicon channel, gate metal or fixed charge, and the layer was put at the interface by hand. The potentials have no explicit long-range electrostatics. PET-MAD's energies favour large dipoles more than r²SCAN's do, so it probably exaggerates differences between layers. The slab's free faces can set its gap. The melt's height is fixed by an assumed volume for each oxide, which the added thickness mostly repeats.", "note": "This is one small glass. Its step scatters from glass to glass by 0.6 to 1.2 V, depending on the layer, so only the mean of many is a prediction. A state's shares are as the DFT code divides it among the atoms, and another division would give other shares.", "zero_of_the_shifts": "The blank only adds HfO₂ to HfO₂, which should shift nothing, yet its vacuum step lies 0.26 ± 0.05 V from that of the stack with no layer, for an unknown cause. So the zero of these shifts is unsure by about that much, and those from the blank were mostly more negative than the measured ones.", "threshold_shift_of_all_cells_V": {"mean": -0.51, "standard_error": 0.103, "cells": 127, "mean_from_the_stack_with_no_layer": -0.246}, "r2SCAN": {"vacuum_step_hafnia_less_silica_eV": -1.709, "slab_gap_eV": 3.905, "highest_filled_state_shares": {"O": 0.95, "Si": 0.01, "Hf": 0.01, "P": 0.04, "La": 0.0}, "lowest_empty_state_shares": {"O": 0.38, "Si": 0.0, "Hf": 0.62, "P": 0.0, "La": 0.0}, "threshold_shift_V": 0.208, "largest_force_left_eV_per_angstrom": 0.073, "dopants": {"La": {"effective_coordination_number": 4.81, "oxygen_bond_angstrom": 2.366, "share_of_its_oxygens_on_Si": 0.36, "share_of_its_oxygens_on_Hf": 0.36}, "P": {"effective_coordination_number": 3.91, "oxygen_bond_angstrom": 1.535, "share_of_its_oxygens_on_Si": 0.17, "share_of_its_oxygens_on_Hf": 0.57}}, "Si_O_Si_bridges": 44, "oxygens_on_one_Si": 8, "O_O_bonds": 0}, "structure_from_the_learned_potentials": {"cell_angstrom": [10.5, 10.5, 30.0], "elements": "O Si O O O O Si O O O Si O O O Si O O Si O Si O Si O O O Si O Si Si O Si Si O O O O Si O O O O O Si O O O O O Si Si Si Si O O O O O O O O Si O O Si Si Si O O Si O Si O O Hf O Hf Hf Hf Hf O Hf O Hf Hf O O Hf O Hf O Hf O Hf O O Hf O O O Hf O Hf O O O O O O O O O O Hf O O O O O O O O O O O Hf Hf Hf O Hf O O Hf O O O O Hf O Hf O Hf O O O P P O P O O O O P O O La O O O O O O P O O P La O O O", "tags": "01010000100110100100010101110100001000111101111011010101101111101001001111221122122112121211222211111221222112212122211112221221111212111222212111111111111111111111111111", "positions_angstrom": [[2.121, 7.28, 5.184], [6.44, 8.397, 9.912], [10.264, 1.556, 7.92], [2.677, 2.154, 12.325], [2.691, 8.242, 7.674], [8.355, 8.876, 6.739], [4.831, 10.38, 6.068], [0.05, 10.174, 5.959], [8.299, 7.36, 12.638], [6.27, 8.581, 8.307], [0.687, 0.964, 6.696], [2.446, 9.286, 11.133], [1.538, 2.505, 9.811], [10.127, 7.461, 5.556], [1.34, 8.114, 11.244], [0.096, 8.623, 7.971], [5.405, 4.219, 6.334], [5.292, 5.684, 10.128], [1.073, 3.748, 7.524], [0.381, 2.865, 8.679], [3.674, 9.359, 5.49], [9.38, 3.68, 11.325], [3.021, 3.514, 5.661], [10.362, 8.681, 11.567], [0.8, 4.905, 5.201], [4.033, 1.627, 13.038], [7.191, 5.08, 17.039], [8.449, 4.896, 16.054], [0.868, 6.426, 5.768], [5.378, 2.446, 12.634], [1.425, 3.586, 5.949], [3.498, 0.993, 8.291], [4.831, 1.484, 5.594], [4.603, 10.494, 7.661], [8.188, 9.887, 12.8], [6.742, 6.724, 6.577], [9.913, 8.779, 6.509], [4.023, 2.496, 7.893], [3.58, 0.702, 9.877], [1.963, 4.494, 11.492], [7.912, 8.852, 10.414], [5.69, 4.239, 10.722], [6.857, 8.356, 6.821], [3.856, 6.127, 10.719], [1.926, 7.022, 12.295], [7.854, 3.198, 11.724], [6.351, 6.856, 10.425], [1.055, 6.288, 7.387], [2.849, 5.749, 11.932], [6.322, 3.629, 12.07], [1.317, 7.613, 8.277], [9.197, 6.168, 13.333], [0.813, 2.128, 5.546], [10.389, 6.898, 14.119], [2.126, 0.716, 7.438], [8.275, 5.565, 14.582], [0.055, 2.723, 11.931], [6.137, 9.443, 5.825], [4.261, 0.128, 12.45], [1.327, 7.309, 9.835], [3.869, 10.035, 10.974], [9.717, 3.617, 9.672], [3.747, 5.326, 13.237], [5.452, 5.758, 6.948], [8.739, 8.755, 11.834], [3.242, 7.932, 6.156], [4.287, 6.706, 6.341], [5.16, 9.158, 10.571], [4.372, 2.923, 6.35], [5.309, 5.519, 8.554], [1.586, 2.924, 11.411], [9.504, 5.122, 12.107], [4.296, 1.984, 20.821], [0.358, 4.922, 18.491], [2.593, 3.421, 22.794], [4.343, 4.835, 23.28], [7.77, 5.654, 19.312], [9.398, 3.146, 20.731], [4.343, 10.083, 23.294], [6.097, 5.947, 23.0], [6.013, 8.303, 20.699], [9.592, 3.418, 22.798], [0.843, 4.833, 23.28], [2.589, 7.852, 20.937], [4.378, 4.463, 21.191], [2.593, 0.695, 22.998], [9.682, 7.913, 20.79], [4.342, 8.709, 24.766], [0.726, 0.078, 19.32], [7.839, 3.46, 24.753], [4.327, 0.696, 19.227], [0.888, 6.954, 21.298], [9.594, 2.167, 24.382], [2.592, 8.669, 22.81], [4.339, 3.463, 24.751], [0.844, 10.081, 23.294], [8.668, 0.784, 17.564], [5.854, 8.39, 16.567], [2.314, 5.595, 19.407], [5.177, 4.41, 17.337], [8.156, 7.846, 17.406], [7.845, 4.833, 23.284], [0.842, 6.267, 24.811], [7.585, 9.792, 21.2], [4.344, 1.024, 24.81], [6.09, 3.423, 22.796], [6.09, 8.671, 22.81], [0.837, 3.83, 20.388], [3.786, 3.457, 18.504], [0.844, 1.023, 24.812], [0.846, 3.462, 24.751], [6.178, 1.488, 19.205], [2.593, 7.414, 24.39], [6.19, 4.345, 19.151], [7.848, 6.267, 24.814], [9.593, 0.69, 23.003], [6.095, 0.696, 23.0], [4.431, 7.185, 21.11], [9.76, 6.436, 19.32], [4.187, 0.645, 17.085], [1.127, 9.548, 20.986], [9.594, 5.945, 22.996], [9.591, 8.667, 22.809], [4.343, 6.268, 24.81], [6.03, 3.079, 20.696], [7.842, 10.081, 23.296], [6.093, 2.171, 24.381], [9.097, 9.756, 15.578], [2.942, 3.451, 20.279], [7.772, 1.97, 20.996], [9.503, 9.35, 19.44], [2.594, 2.172, 24.38], [4.413, 9.732, 20.639], [2.592, 5.948, 22.995], [6.2, 4.832, 13.18], [9.914, 1.37, 19.909], [7.96, 0.432, 19.589], [7.843, 1.022, 24.816], [9.595, 7.414, 24.39], [0.843, 8.709, 24.766], [6.095, 7.416, 24.391], [7.772, 7.149, 20.802], [7.838, 8.707, 24.767], [9.064, 4.021, 18.967], [2.754, 6.558, 18.25], [4.873, 1.316, 15.887], [0.397, 10.092, 17.275], [10.481, 2.996, 15.864], [8.924, 3.331, 15.897], [6.225, 7.096, 18.79], [0.575, 3.251, 17.274], [5.406, 2.679, 16.326], [9.664, 0.265, 16.556], [6.582, 9.414, 18.786], [2.702, 7.999, 18.826], [6.803, 9.053, 14.374], [7.839, 4.556, 21.139], [10.356, 1.401, 15.713], [4.055, 6.149, 17.638], [3.84, 1.582, 14.68], [2.352, 1.22, 19.364], [1.565, 6.383, 17.279], [6.722, 8.192, 17.761], [5.43, 7.129, 13.818], [0.704, 3.579, 14.739], [5.108, 5.671, 13.96], [10.347, 7.713, 16.166], [9.716, 5.577, 16.804], [5.97, 0.489, 15.261], [4.97, 5.141, 15.357]]}, "structure_after_r2SCAN": {"cell_angstrom": [10.5, 10.5, 30.0], "elements": "O Si O O O O Si O O O Si O O O Si O O Si O Si O Si O O O Si O Si Si O Si Si O O O O Si O O O O O Si O O O O O Si Si Si Si O O O O O O O O Si O O Si Si Si O O Si O Si O O Hf O Hf Hf Hf Hf O Hf O Hf Hf O O Hf O Hf O Hf O Hf O O Hf O O O Hf O Hf O O O O O O O O O O Hf O O O O O O O O O O O Hf Hf Hf O Hf O O Hf O O O O Hf O Hf O Hf O O O P P O P O O O O P O O La O O O O O O P O O P La O O O", "tags": "01010000100110100100010101110100001000111101111011010101101111101001001111221122122112121211222211111221222112212122211112221221111212111222212111111111111111111111111111", "positions_angstrom": [[2.121, 7.28, 5.184], [6.569, 8.392, 9.88], [10.264, 1.556, 7.92], [2.747, 2.141, 12.24], [2.691, 8.242, 7.674], [8.355, 8.876, 6.739], [4.831, 10.38, 6.068], [0.05, 10.174, 5.959], [8.433, 7.436, 12.482], [6.27, 8.581, 8.307], [0.687, 0.964, 6.696], [2.631, 9.195, 11.053], [1.558, 2.469, 9.773], [10.127, 7.461, 5.556], [1.482, 8.081, 11.203], [0.096, 8.623, 7.971], [5.405, 4.219, 6.334], [5.409, 5.684, 10.113], [1.073, 3.748, 7.524], [0.381, 2.865, 8.679], [3.674, 9.359, 5.49], [9.451, 3.696, 11.267], [3.021, 3.514, 5.661], [10.535, 8.738, 11.488], [0.8, 4.905, 5.201], [4.108, 1.647, 12.945], [7.498, 5.029, 16.763], [8.742, 4.857, 15.77], [0.868, 6.426, 5.768], [5.452, 2.44, 12.505], [1.425, 3.586, 5.949], [3.498, 0.993, 8.291], [4.831, 1.484, 5.594], [4.603, 10.494, 7.661], [8.336, 9.971, 12.587], [6.742, 6.724, 6.577], [9.913, 8.779, 6.509], [4.023, 2.496, 7.893], [3.657, 0.694, 9.872], [2.046, 4.487, 11.38], [8.082, 8.839, 10.252], [5.838, 4.214, 10.607], [6.857, 8.356, 6.821], [3.996, 6.129, 10.741], [2.048, 6.991, 12.258], [7.959, 3.18, 11.705], [6.481, 6.853, 10.39], [1.055, 6.288, 7.387], [2.944, 5.704, 11.887], [6.423, 3.608, 11.971], [1.317, 7.613, 8.277], [9.333, 6.23, 13.147], [0.813, 2.128, 5.546], [10.53, 6.944, 13.93], [2.126, 0.716, 7.438], [8.437, 5.564, 14.349], [0.115, 2.744, 11.886], [6.137, 9.443, 5.825], [4.331, 0.122, 12.427], [1.38, 7.253, 9.817], [4.005, 10.02, 10.94], [9.737, 3.626, 9.626], [3.82, 5.214, 13.181], [5.452, 5.758, 6.948], [8.912, 8.816, 11.672], [3.242, 7.932, 6.156], [4.287, 6.706, 6.341], [5.363, 9.198, 10.627], [4.372, 2.923, 6.35], [5.309, 5.519, 8.554], [1.642, 2.922, 11.359], [9.608, 5.186, 11.92], [4.67, 1.983, 20.616], [0.713, 4.832, 18.162], [2.973, 3.443, 22.462], [4.724, 4.857, 22.948], [8.166, 5.712, 18.921], [9.729, 3.164, 20.412], [4.723, 10.104, 22.961], [6.478, 5.969, 22.667], [6.378, 8.302, 20.392], [9.972, 3.44, 22.466], [1.223, 4.855, 22.948], [2.955, 7.85, 20.624], [4.741, 4.482, 20.878], [2.973, 0.717, 22.665], [10.086, 7.902, 20.455], [4.722, 8.731, 24.433], [1.063, 0.096, 18.998], [8.219, 3.482, 24.42], [4.639, 0.759, 18.995], [1.276, 6.936, 21.036], [9.974, 2.189, 24.049], [2.972, 8.691, 22.478], [4.72, 3.485, 24.418], [1.224, 10.103, 22.961], [9.005, 0.833, 17.255], [6.376, 8.324, 16.237], [2.634, 5.533, 19.106], [5.504, 4.378, 17.129], [8.507, 7.581, 17.374], [8.225, 4.855, 22.951], [1.223, 6.289, 24.478], [7.958, 9.81, 20.874], [4.724, 1.046, 24.478], [6.47, 3.445, 22.464], [6.471, 8.692, 22.478], [1.175, 3.792, 20.087], [4.185, 3.354, 18.31], [1.224, 1.045, 24.479], [1.226, 3.484, 24.418], [6.508, 1.492, 18.913], [2.974, 7.436, 24.057], [6.572, 4.396, 18.885], [8.229, 6.289, 24.481], [9.973, 0.712, 22.67], [6.475, 0.718, 22.667], [4.794, 7.197, 20.831], [10.214, 6.388, 19.033], [4.426, 0.639, 16.888], [1.472, 9.528, 20.649], [9.975, 5.967, 22.663], [9.972, 8.689, 22.476], [4.723, 6.29, 24.477], [6.384, 3.108, 20.384], [8.222, 10.103, 22.963], [6.474, 2.193, 24.048], [9.347, 9.669, 15.382], [3.271, 3.422, 20.066], [8.121, 1.986, 20.68], [9.881, 9.338, 19.094], [2.974, 2.194, 24.047], [4.77, 9.729, 20.318], [2.972, 5.969, 22.662], [6.304, 4.846, 13.029], [10.252, 1.365, 19.597], [8.302, 0.456, 19.27], [8.224, 1.044, 24.483], [9.975, 7.435, 24.057], [1.224, 8.73, 24.433], [6.475, 7.438, 24.058], [8.161, 7.183, 20.432], [8.219, 8.729, 24.434], [9.397, 4.009, 18.635], [3.06, 6.502, 17.957], [5.075, 1.33, 15.684], [0.74, 10.153, 16.942], [10.775, 2.942, 15.504], [9.227, 3.312, 15.524], [6.45, 7.091, 18.524], [0.863, 3.148, 16.924], [5.705, 2.652, 16.102], [9.961, 0.255, 16.24], [6.987, 9.39, 18.463], [2.965, 7.952, 18.503], [6.838, 9.069, 14.003], [8.236, 4.597, 20.822], [10.585, 1.352, 15.297], [4.385, 6.122, 17.402], [3.955, 1.648, 14.584], [2.659, 1.276, 19.196], [1.909, 6.283, 16.954], [7.086, 8.122, 17.526], [5.438, 7.11, 13.614], [1.036, 3.542, 14.414], [5.199, 5.645, 13.813], [10.64, 7.7, 15.993], [10.027, 5.513, 16.509], [6.095, 0.476, 14.979], [5.169, 5.125, 15.211]]}, "run_times": ["melt and quench of 2 cells with the learned potential PET-MAD, 64 runs (170 atoms): 2,454 to 5,757 s each on 4 vCPUs (AMD EPYC, Intel Xeon).", "r²SCAN relaxation, 128 runs (170 atoms): 108 to 1,222 s each on 16 vCPUs (AMD EPYC, Intel Xeon).", "HSE06 single point, 4 runs (170 atoms): 408 to 921 s each on 16 vCPUs (AMD EPYC, Intel Xeon)."]}